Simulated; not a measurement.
{"step": "CH2N* → HCN* + H*", "face": "CoSi₂(110)", "about": "Part of a network of reactions for the thermal atomic layer deposition of CoSi2 on itself. The slab was cut from the crystal at rev-vdW-DF2's lattice (a = 5.349 Å), and is 7.6 Å thick, with its lowest 60% of atoms held and Co and Si outermost. In rev-vdW-DF2 its surface energy is 16% above that of the lowest face that was tried, (111), at chemical potentials midway between those of the film's equilibria with its two neighbouring solids. In rev-vdW-DF2's tests of this slab with Cl, CO and an adatom, a finer k-mesh than the energies' moved an energy of adsorption by up to 0.03 eV (1.8%), a wider cell (where the site was the same) by 0.02 eV (1.3%), and more held layers by 0.03 eV (1.8%), where the percentages are of those energies' mean size.", "method": "Plane-wave PAW DFT in our DFT code. rev-vdW-DF2 made the structures and vibrations, from starts that learned potentials proposed, and r²SCAN+rVV10, optB88-vdW and RPBE are single points on those structures. optB88-vdW is close kin to rev-vdW-DF2, so their agreement shows little, and RPBE has no dispersion, so it binds large fragments too weakly. A star marks what is adsorbed. Each fragment is alone in its cell on a clean face, where a film that grows is crowded and rough. Energies are electronic, with no zero-point energy unless they say so. The slab is Co30Si60, with its lowest 54 atoms held, in a cell of 1.21 nm² by 22.5 Å, with a dipole correction. Its k-mesh is 2×2 shifted for structures and 3×3 shifted for energies, which are extrapolated from a Gaussian smearing of 0.2 eV. Each energy had a search for lower electronic states. rev-vdW-DF2's also tested for a magnet, and the other methods have spin only where it found one. Wavenumbers are with the slab held still, so by the reduced mass the stretch of a bond to one of its atoms is too low, by up to about half where that atom is much the lighter. Reactants and products are each at their lowest found, and apart, from runs that aren't among those timed here. Atoms count as bonded within 1.22 times the sum of their covalent radii plus 0.1 Å, and hollows of different stacking aren't told apart.", "search": "The learned potential PET-MAD began 18 scans and 40 guesses with the bonds half made, and refined the lowest, which it also tried at 24 other places. Another learned potential climbed from 32 copies of the lowest tops. DFT tried 4 of the lowest paths, and a lower one may exist. Moves between sites and conformers are taken to be faster than the step. One calculator jumped between all these structures, which is the likely cause of any warning on its trajectory's energy.", "known_errors": ["Against 15 barriers of small molecules on Ru, Rh, Ir and NiAl, derived from measurements (three are those of functionals that match molecular beams, one of them RPBE), the mean absolute error was 0.41 eV (46% of the mean size) in rev-vdW-DF2, 0.50 (55%) in r²SCAN+rVV10, 0.35 (39%) in optB88-vdW and 0.16 (18%) in RPBE. On average rev-vdW-DF2 put the 7 from the gas 0.56 eV (77%) too low, the 5 splittings on the surface 0.29 eV (31%) too low and the 3 recombinations 0.28 eV (22%) too high. In rev-vdW-DF2, 29 differences between them of over 0.2 eV (0.87 on average) were 58% off, and 86% had the right sign. So rev-vdW-DF2 missed our pass mark (0.2 eV and 25%, with differences under 50% off and 85% right in sign). RPBE met it. Trends between faces are barely tested. No measured case had a halogen, a precursor or a large ligand, or was on Mo or a silicide.", "A random 162 steps were searched again on PET-MAD alone, about three times as hard and from another seed. In rev-vdW-DF2 its top was over 0.1 eV lower (about 14% of a typical barrier) in 24, and that much higher in 11. Only 10 of the lower ones were converged saddles that lead to the products, and those were at most 0.5 eV lower.", "As a test of the program alone, VASP made r²SCAN+rVV10 single points on the same structures for 1099 steps of smaller fragments without spin. Its barriers differed from our DFT code's by a mean 0.004 eV (0.6% of their mean size), and by at most 0.03."], "outcome": "The top is a saddle that was converged on DFT's forces, with a negative curvature along its mode. DFT relaxations from its two sides gave the structures before and after it. Those could stop at 0.05 eV/Å, so either may be a shelf and no true minimum.", "top_above_the_reactants_eV": {"rev-vdW-DF2": 1.13, "r²SCAN+rVV10": 1.13, "optB88-vdW": 1.18, "RPBE": 1.18, "range": "0.05 eV, 4% of their mean size (0.05 eV without RPBE)"}, "reaction_energy_eV": {"rev-vdW-DF2": 0.41, "r²SCAN+rVV10": 0.16, "optB88-vdW": 0.5, "RPBE": 0.56, "range": "0.40 eV, 98% of their mean size (0.34 eV without RPBE)", "signs": "agree"}, "rates": {"about": "By transition-state theory, at kT/h over the highest in free energy of the top and the two sides, with no tunnelling, diffusion or count of equivalent paths. Where two fragments meet, a constant is per site, and is to be multiplied by both coverages. The adsorbate's atoms vibrate harmonically on a rigid slab, with imaginary modes and those under 50 cm⁻¹ raised to that, which understates the entropy of what is loosely bound.", "°C": [200, 300, 400], "forward": {"rev-vdW-DF2_zero_point_change_to_the_top_eV": -0.16, "rev-vdW-DF2_prefactor_over_the_top_at_300_°C_per_s": "4.6e+12", "log10_rate_constant_per_s": {"rev-vdW-DF2": [2.2, 4.1, 5.4], "r²SCAN+rVV10": [2.2, 4.1, 5.4], "optB88-vdW": [1.7, 3.6, 5.0], "RPBE": [1.7, 3.7, 5.0], "range": [0.5, 0.5, 0.4], "range_without_RPBE": [0.5, 0.5, 0.4]}}, "backward": {"rev-vdW-DF2_zero_point_change_to_the_top_eV": -0.04, "rev-vdW-DF2_prefactor_over_the_top_at_300_°C_per_s": "2.3e+13", "log10_rate_constant_per_s": {"rev-vdW-DF2": [5.9, 7.3, 8.2], "r²SCAN+rVV10": [3.3, 5.1, 6.4], "optB88-vdW": [6.3, 7.6, 8.5], "RPBE": [7.1, 8.2, 9.0], "range": [3.8, 3.1, 2.6], "range_without_RPBE": [3.0, 2.5, 2.1]}}}, "in_rev-vdW-DF2": {"apart": {"CH2N*": "N to 2 Si", "HCN*": "C to 1 Co and 1 Si; N to 1 Co and 1 Si", "H*": "H to 1 Co and 1 Si"}, "along_the_path": {"before": {"eV_against_the_top_on_the_structures_mesh": -0.85, "parting_C1–H2_Å": 1.11, "bonded": "C to 1 Co and 1 Si; N to 2 Si"}, "top": {"eV_against_the_top_on_the_structures_mesh": 0.0, "parting_C1–H2_Å": 1.62, "bonded": "C to 1 Co; H to 1 Co; N to 1 Si"}, "after": {"eV_against_the_top_on_the_structures_mesh": -0.29, "parting_C1–H2_Å": 2.44, "bonded": "C to 1 Co; H to 1 Co and 1 Si; N to 1 Si"}}, "at_the_top": {"bonds_to_the_slab_Å": {"C1–Co(s)": [1.97], "H2–Co(s)": [1.53], "N4–Si(s)": [1.78]}, "own_bonds_Å": {"C1–H3": 1.1, "C1–N4": 1.29}, "bader_charge_e": -1.03, "bader_charges_e": {"C1": 0.46, "H2": -0.07, "H3": 0.07, "N4": -1.49}, "work_function_eV": {"clean": 5.09, "with_it": 5.04}, "d_band_centre_of_the_bonded_atoms_when_clean_eV": -1.17, "largest_move_of_a_slab_atom_Å": 0.28, "wavenumbers_cm-1": "702i 119 198 325 465 533 611 847 1182 1416 1817 2950", "structure_Å": "C1 0.00 0.00 1.70; H2 1.55 0.43 1.56; H3 -0.36 0.55 2.58; N4 -0.28 -1.25 1.53; Co(s) 0.99 0.78 0.18; Si(s) 0.45 -1.72 -0.02"}}, "run_times": ["a search for a fragment's poses with the learned potential PET-MAD (94 atoms): 269 s on 16 vCPUs (AMD EPYC).", "a search for a step's saddles with the learned potential PET-MAD (94 atoms): 1,222 s on 16 vCPUs (AMD EPYC).", "rev-vdW-DF2 search for a saddle and its ends in our DFT code, with the learned potential PET-MAD choosing the steps, 2 runs (94 atoms): 633 to 680 s each on 16 vCPUs (AMD EPYC, Intel Xeon).", "rev-vdW-DF2 relaxation of a slab in our DFT code (90 atoms): 25 s on 16 vCPUs (AMD EPYC).", "rev-vdW-DF2 single point on a slab in our DFT code, with a search for lower electronic states, 3 runs (90 to 94 atoms): 28 to 1,215 s each on 16 vCPUs (AMD EPYC, Intel Xeon).", "r²SCAN+rVV10 single point on a slab in our DFT code, with a search for lower electronic states, 2 runs (90 to 94 atoms): 106 to 234 s each on 16 vCPUs (AMD EPYC, Intel Xeon).", "optB88-vdW single point on a slab in our DFT code, with a search for lower electronic states, 2 runs (90 to 94 atoms): 38 to 46 s each on 16 vCPUs (AMD EPYC, Intel Xeon).", "RPBE single point on a slab in our DFT code, with a search for lower electronic states, 2 runs (90 to 94 atoms): 49 to 50 s each on 16 vCPUs (AMD EPYC, Intel Xeon).", "searches for saddles and their ends with a learned potential, and not DFT (94 atoms): 20 s on one shared H100.", "rev-vdW-DF2 force constants of an adsorbate by finite differences in our DFT code (94 atoms): 405 s on 16 vCPUs (AMD EPYC)."]}